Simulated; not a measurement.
{"formula": "Sr2SnSeS3", "space_group": "Ama2", "property": "Mössbauer parameters", "of": {"nucleus": "119Sn"}, "method": {"name": "r²SCAN+rVV10", "program": "dft", "known_error": "In our tests its isomer shifts missed 27 measured ones by 0.12 mm/s on average, and its splittings were typically a quarter off, and too large for tin(II)."}, "notes": ["The parameters are for atoms at rest. Velocities are for the γ ray of 23.87 keV. The splitting has the sign of eQVzz, for the excited level's tabulated quadrupole moment Q of −132 mb (Stone, IAEA, INDC(NDS)-0833, 2021).", "The isomer shift is against CaSnO₃ or SnO₂, from the density at the nucleus by a straight line that is fitted to the measured shifts of 27 sites. How well it ranks similar crystals hasn't been tested.", "Spin–orbit coupling is left out, which can move the gradients at and beside Sn. In our tests it moved some heavy elements' by next to nothing, and Bi's in Bi₂Se₃ by over half.", "The remaining notes are on the crystal's structure and ground state.", "The gap in r²SCAN+rVV10 is typically 20 to 30% too narrow, by our tests."], "values": {"sites": {"Sn": {"isomer_shift_mm_per_s": 1.35, "quadrupole_splitting_mm_per_s": -0.32, "Vzz_1e21_V_per_m2": 3.8, "asymmetry": 0.19, "Vzz_axis": "towards a neighbouring Se"}}}, "structure": {"cell": {"a": 9.982, "b": 10.459, "c": 7.426}, "sites": [["Sr", "4a", 0, 0, 0], ["Sr", "4b", 0.25, 0.1976, 0.4287], ["Sn", "4b", 0.25, 0.2711, 0.9441], ["Se", "4b", 0.25, 0.0567, 0.7784], ["S", "4b", 0.25, 0.4383, 0.7232], ["S", "8c", 0.0549, 0.2684, 0.1337]], "relaxed_in": "r²SCAN+rVV10", "starting_structure": "a calculated one, made by putting other elements into a structure from the Materials Project or the Crystallography Open Database and relaxing it with the learned potential PET-OMat"}, "ground_state": {"method": "r²SCAN+rVV10", "program": "dft", "energy_above_hull_meV_per_atom": 42, "magnetic_order": "none"}, "notes_on_the_results": {"notes": ["By Löwdin's projections, Sn's valence shell holds 1.14 s and 2.01 p electrons, of which the p orbital along the axis of Vzz holds 0.67 electrons, and the two across it 0.67 each on average. These counts move charge from anions to cations, so they compare only between sites with like neighbours, and to about 0.03 electron. In our tests an imbalance of under 0.2 electron followed the gradient poorly. In a few test crystals an s electron was worth about +3.6 mm/s of shift, and a p electron −0.4."]}, "run_times": {"this_property": ["r²SCAN+rVV10 single point with electric field gradients (14 atoms, 96 k-points): 35 s on 4 vCPUs (AMD EPYC).", "r²SCAN+rVV10 single point (14 atoms, 96 k-points): 44 s on 4 vCPUs (AMD EPYC).", "Together these used 5.3 vCPU-minutes."]}}